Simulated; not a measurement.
{"formula": "La6PtSn2", "space_group": "P-62m", "property": "Bader charges", "method": {"name": "r²SCAN, with Bader's analysis of the density", "program": "our DFT code", "known_error": "In our tests on over 100 crystals, our DFT code's and VASP's mean charges of an element differed by 0.01 e in the median, and by about 0.3 e at most, in perchlorates, where our DFT code's match a calculation with all the electrons."}, "notes": ["Sites are numbered by element in the order of the structure's list, and are given only where an element's atoms differ by 0.05 e or more.", "A Bader charge is not an oxidation state: in a salt it's usually smaller, and in an alloy it also counts how the atoms share the space.", "Our own script averages the atoms' charges, and gives any maximum of the density on a bond between two like atoms of a non-metal or metalloid to those atoms.", "Electrons between the atoms, as in an electride, count as an atom's unless the density has a maximum there.", "The values leave out spin–orbit coupling.", "The remaining notes are on the crystal's structure and ground state.", "r²SCAN can give a metal moments that are too large, or that the real one lacks, and can choose the wrong order."], "caution": "The crystal's structure or ground state is in some doubt; see the notes after the results.", "values": {"mean_charges_e": {"La": 1.02, "Pt": -2.31, "Sn": -1.89}, "charges_of_unlike_sites_e": {"La1": 1.08, "La2": 0.96}, "mean_basin_volumes_Å3": {"La": 28.4, "Pt": 35.7, "Sn": 42.2}}, "structure": {"cell": {"a": 8.725, "c": 4.403}, "sites": [["La", "3f", 0.4105, 0, 0], ["La", "3g", 0.7588, 0, 0.5], ["Pt", "1a", 0, 0, 0], ["Sn", "2d", "1/3", "2/3", 0.5]], "relaxed_in": "r²SCAN", "starting_structure": "a calculated one from the Alexandria database"}, "ground_state": {"method": "r²SCAN", "program": "our DFT code", "energy_above_hull_meV_per_atom": 32, "magnetic_order": "antiferromagnetic", "kind_of_order_is_decided_in_this_method": false}, "notes_on_the_results": {"notes": ["The remaining notes are on the crystal's structure and ground state.", "The magnetic order is undecided, since the lowest states are too close to rank with confidence.", "In its magnetic order, a distortion shifts atoms by up to 0.02 Å, which is averaged out in the structure that is given."]}, "run_times": {"this_property": ["Our DFT code, r²SCAN single point with Bader charges (18 atoms, 198 k-points, spin-polarised): 17 min on 16 vCPUs (AMD EPYC)."]}}